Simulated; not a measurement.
{"formula": "TaVMn2Ir2Al2", "space_group": "P-4m2", "property": "relaxed structure and formation energy", "method": {"name": "r²SCAN", "program": "dft", "known_error": "On alloys and other crystals with few anions or none in our tests, it missed measured formation enthalpies by 0.05 eV per atom and volumes by 1.5% on average. Its competing phases and elements may have used any of our builds. Put on one zero, their energies agreed within 0.13 meV per atom in nine of ten, but about one magnetic run in fifty ended in another state."}, "notes": ["A learned potential took the relaxation's first steps, and DFT finished it. No distortion of lower symmetry was looked for, except any that an order of spins or orbitals brings, so the crystal may be unstable against one.", "The values with spin–orbit coupling rest on a further run, with no atom moved. All the others leave it out.", "The hull is built from a list of measured and predicted phases of these elements, in the same method. Most of those were relaxed by a learned potential and then loosely by DFT, which in a few left the potential's cell as it was.", "In our tests the cohesive energies of 22 transition metals missed by 0.4 eV per atom on average, and a compound carries its elements' errors in proportion.", "A label such as Al1 counts that element's sites, in the structure's order.", "Our list of phases has no other structure of this formula, so none was compared."], "caution": "Some of these results are doubtful; see the notes after them.", "structure": {"cell": {"a": 4.228, "c": 5.99}, "sites": [["Ta", "1a", 0, 0, 0], ["V", "1c", 0.5, 0.5, 0.5], ["Mn", "2g", 0, 0.5, 0.2603], ["Ir", "2g", 0, 0.5, 0.7443], ["Al", "1b", 0.5, 0.5, 0], ["Al", "1d", 0, 0, 0.5]], "relaxed_in": "r²SCAN", "before_relaxation": {"source": "a calculated one from the Open Quantum Materials Database", "space_group": "P-4m2", "cell": {"a": 4.248, "c": 6.03}, "sites": [["Ta", "1a", 0, 0, 0], ["V", "1c", 0.5, 0.5, 0.5], ["Mn", "2g", 0, 0.5, 0.2615], ["Ir", "2g", 0, 0.5, 0.7443], ["Al", "1b", 0.5, 0.5, 0], ["Al", "1d", 0, 0, 0.5]]}}, "values": {"formation_energy_eV_per_atom": -0.589, "energy_above_hull_meV_per_atom": 46, "cohesive_energy_eV_per_atom": 5.65, "band_gap_eV": 0.0, "states_at_fermi_level_per_eV_per_atom": 0.04, "unenhanced_sommerfeld_coefficient_mJ_per_K2_per_mol_of_atoms": 0.1, "density_g_per_cm3": 12.1, "volume_Å3_per_atom": 13.38, "magnetic_order": "none", "formation_energy_with_spin_orbit_eV_per_atom": -0.59, "band_gap_with_spin_orbit_eV": 0.0, "states_at_fermi_level_with_spin_orbit_per_eV_per_atom": 0.04, "dimensions_of_bonding": 3, "is_polar": false, "nearest_neighbours_Å": {"Mn–Al": 2.56, "V–Mn": 2.56, "Ir–Al": 2.57, "V–Ir": 2.57, "Ta–Ir": 2.61}, "neighbours": {"Ta": "4 Ir at 2.61 Å, 4 Mn at 2.63 Å and 6 Al (4 at 2.99 and 2 at 3.00 Å)", "V": "4 Mn at 2.56 Å, 4 Ir at 2.57 Å and 6 Al (4 at 2.99 and 2 at 3.00 Å)", "Mn": "2 V at 2.56 Å, 4 Al (2 at 2.56 and 2 at 2.63 Å), 2 Ta at 2.63 Å and 6 Ir (1 at 2.90, 4 at 2.99 and 1 at 3.09 Å)", "Ir": "2 V at 2.57 Å, 4 Al (2 at 2.57 and 2 at 2.61 Å), 2 Ta at 2.61 Å and 6 Mn (1 at 2.90, 4 at 2.99 and 1 at 3.09 Å)", "Al1": "4 Ir at 2.61 Å, 4 Mn at 2.63 Å, 4 Ta at 2.99 Å and 2 V at 3.00 Å", "Al2": "4 Mn at 2.56 Å, 4 Ir at 2.57 Å, 4 V at 2.99 Å and 2 Ta at 3.00 Å"}, "lowest_mixture_of_other_formulas": [{"formula": "TaIr3Al2", "space_group": "P4/mmm", "share_of_atoms": 0.45, "formation_energy_eV_per_atom": -0.958, "structure_is_from": "Alexandria"}, {"formula": "Mn2VAl", "space_group": "Fm-3m", "share_of_atoms": 0.4, "formation_energy_eV_per_atom": -0.359, "structure_is_from": "the Materials Project"}, {"formula": "Ta3Ir", "space_group": "Pm-3n", "share_of_atoms": 0.067, "formation_energy_eV_per_atom": -0.542, "structure_is_by_analogy": true}, {"formula": "VMn", "space_group": "Pm-3m", "share_of_atoms": 0.05, "formation_energy_eV_per_atom": -0.224, "structure_is_from": "the Materials Project"}, {"formula": "Mn3Ir", "space_group": "Pm-3m", "share_of_atoms": 0.033, "formation_energy_eV_per_atom": -0.363, "structure_is_by_analogy": true}], "energy_above_that_mixture_meV_per_atom": 46}, "notes_on_the_results": {"notes": ["The states at the Fermi level are averaged over about 0.1 eV. Its bands overlap so little that this average may be what gives it most of them, so they and the Sommerfeld coefficient are only rough.", "The formation energy is relative to bcc Ta, bcc V, antiferromagnetic δ-Mn (lower in r²SCAN than its usual form), fcc Ir and fcc Al.", "This is the lowest state found from seven collinear starts. With the two compared states relaxed and with the full k-points, the best magnetic state is antiferromagnetic, with moments of up to 3.3 μB, and lies 114 meV per V or Mn atom higher.", "It has no gap, as the valence and conduction bands overlap, by at least 0.11 eV.", "With spin–orbit coupling it has no gap, as the valence and conduction bands overlap by at least 0.10 eV. Without it there is none, as they overlap by at least 0.11 eV. The two overlaps come from different k-points, so a change in them needn't all be the coupling's.", "Its bands, in r²SCAN, touch or overlap only slightly, and that functional can close a real gap."]}, "run_times": {"relaxation_and_ground_state": ["The learned potential PET-OMat, first guess at the structure, which DFT may not use (8 atoms): 7 s on 4 vCPUs (AMD EPYC).", "r²SCAN single point, 8 runs: from 9 s (8 atoms, 294 k-points, light settings) to 29 s (16 atoms, 128 k-points, spin-polarised, light settings) on 4 vCPUs (AMD EPYC), summing to 2.2 min.", "r²SCAN single point, 2 runs (16 atoms, spin-polarised): 11 s (128 k-points, light settings) and 21 s (384 k-points) on 16 vCPUs (AMD EPYC).", "r²SCAN relaxation (8 atoms, 392 k-points, 5 steps): 21 s on 4 vCPUs (AMD EPYC).", "r²SCAN relaxation (16 atoms, 144 k-points, spin-polarised, 9 steps): 35 s on 16 vCPUs (AMD EPYC).", "r²SCAN single point (8 atoms, 256 k-points, spin-polarised, light settings): 35 s on 4 vCPUs (AMD EPYC).", "r²SCAN single point with band energies, 3 runs (8 atoms, 392 k-points): from 13 s (bands at 7 k-points) to 23 s (bands at 207 k-points) on 4 vCPUs, summing to 52 s.", "r²SCAN single point with band energies (8 atoms, 392 k-points, bands at 603 k-points): 13 s on 16 vCPUs (AMD EPYC).", "r²SCAN single point with density of states (8 atoms, 245 k-points, 1,960-point k-mesh for the density of states): 36 s on 4 vCPUs (Intel Xeon).", "r²SCAN+SOC single point with density of states (8 atoms, 245 k-points, 1,960-point k-mesh for the density of states): 54 s on 16 vCPUs (AMD EPYC).", "r²SCAN+SOC single point with band energies (8 atoms, 245 k-points, bands at 12 k-points): 10 s on 16 vCPUs (AMD EPYC).", "Together these used 57 vCPU-minutes."]}}